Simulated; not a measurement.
{"formula": "NH4VP2O7", "space_group": "P2_1/c", "property": "effective masses", "method": {"name": "r²SCAN+U without spin–orbit coupling or phonons, as the bare bands' conductivity masses, averaged over each edge's carriers at 300 K", "program": "The DFT code and BoltzTraP2 26.3.1"}, "notes": ["A carrier's mass is the harmonic mean over directions.", "The distance to the next band is the least at one k-point, among the states within 0.1 eV of the edge.", "A density-of-states mass is that of one band with both spins which would hold as many carriers.", "The moments are held in their order, which a real crystal may have lost at 300 K. Another order, even of nearly the same energy, can halve or double a heavy mass.", "Values are capped at 50 mₑ. A heavier mass is only rough, and the interpolation's noise can make it far too light.", "These masses can depend strongly on the U, and with the same U two codes differed by a quarter in one of our tests. Real carriers in such a crystal may hop as small polarons, which are left out.", "Coordinates of k are in the reciprocal axes of the conventional cell.", "The remaining notes are on the crystal's structure and ground state.", "In our tests on oxides, the gap in r²SCAN with a U missed measured ones by 0.5 eV on average, and was about as often too wide as too narrow.", "r²SCAN+U can choose the wrong magnetic order, or give one to a crystal that really has none."], "caution": "Some of these results are doubtful; see the notes after them.", "values": {"electron_mass_mₑ": 9.3, "electron_masses_by_direction_mₑ": {"along c": 4.9, "along b": 8.7, "normal to the bc plane": "over 50"}, "electron_density_of_states_mass_mₑ": 6.0, "effective_density_of_conduction_states_at_300_K_per_cm3": 3.7e+20, "conduction_bottom_at": "Γ", "distance_to_the_next_conduction_band_of_its_spin_eV": 0.0, "distance_to_the_conduction_bottom_of_the_other_spin_eV": 1.28, "hole_mass_mₑ": 36, "hole_masses_by_direction_mₑ": {"along b": 24, "at 4° from the normal to the ab plane": 34, "at 4° from a": "over 50"}, "hole_density_of_states_mass_mₑ": 14, "effective_density_of_valence_states_at_300_K_per_cm3": 1.3e+21, "valence_top_at": "near k = (0.09, 0, 0.24)", "distance_to_the_next_valence_band_of_its_spin_eV": 0.0, "distance_to_the_valence_top_of_the_other_spin_eV": 1.7}, "structure": {"cell": {"a": 7.472, "b": 10.155, "c": 8.264, "beta": 106.15}, "sites": [["N", "4e", 0.1861, 0.176, 0.0553], ["H", "4e", 0.1131, 0.2595, 0.0119], ["H", "4e", 0.201, 0.1235, 0.9545], ["H", "4e", 0.1101, 0.1194, 0.1164], ["H", "4e", 0.3162, 0.3029, 0.6362], ["V", "4e", 0.2384, 0.6036, 0.2585], ["P", "4e", 0.1337, 0.5977, 0.8293], ["P", "4e", 0.4391, 0.6319, 0.6875], ["O", "4e", 0.0021, 0.5016, 0.2751], ["O", "4e", 0.0887, 0.7361, 0.7575], ["O", "4e", 0.146, 0.5927, 0.0138], ["O", "4e", 0.3207, 0.6078, 0.5095], ["O", "4e", 0.3349, 0.5578, 0.8093], ["O", "4e", 0.3689, 0.0695, 0.7716], ["O", "4e", 0.4561, 0.7235, 0.2391]], "relaxed_in": "r²SCAN+U (U = 1 eV on V)", "starting_structure": "a calculated one from the Materials Project"}, "ground_state": {"method": "r²SCAN+U", "program": "dft", "energy_above_hull_meV_per_atom": 0, "magnetic_order": "ferromagnetic", "kind_of_order_is_decided_in_this_method": false}, "notes_on_the_results": {"notes": ["Electrons, whose edge lies at Γ: 4.93 mₑ along c, 8.68 along b and 290 normal to the bc plane, with a harmonic mean of 9.34. Their density-of-states mass, that of one band with both spins which would hold as many carriers as all their valleys do, is 5.96 mₑ. At the edge's own wavevector, the next band of its spin lies 0.14 eV higher. Among the states within 0.1 eV of the edge, that vertical distance falls to zero. The other spin's edge lies about 1.28 eV higher.", "The valence band comes within 0.02 eV of its top at Γ too.", "Holes, whose edge lies at a point near k = (0.09, 0, 0.24): 23.6 mₑ along b, 33.6 at 4° from the normal to the ab plane and 89 at 4° from a, with a harmonic mean of 36.0. Their band comes within 0.02 eV of that edge at Γ, where the gap counts as direct. Their density-of-states mass, that of one band with both spins which would hold as many carriers as all their valleys do, is 13.7 mₑ. At the edge's own wavevector, the next band of its spin lies 0.08 eV lower. Among the states within 0.1 eV of the edge, that vertical distance falls to zero. The other spin's edge lies about 1.70 eV lower.", "HSE06 puts the valence top at zone-boundary point k = (0, 0.5, 0.5), so the holes' masses may differ from these.", "The gap of these bands, 1.54 eV, is well under HSE06's, 3.19, but HSE06 can overstate the gaps of such compounds, so either may be the nearer.", "The remaining notes are on the crystal's structure and ground state.", "The magnetic order is undecided, since the lowest states are too close to rank with confidence.", "The gap depends on the order: in r²SCAN+U and on the same k-points, another state, with opposed spins and no net moment, has a gap that is 0.07 eV wider."], "on_the_method": {"known_error": "We have no test on magnets or on bands as narrow as its electrons' and holes', whose masses depend strongly on the functional and the U, and whose real carriers often hop as small polarons."}}, "run_times": {"this_property": ["r²SCAN+U single point with band energies, 6 runs (60 atoms, 72 k-points, spin-polarised): from 51 s (bands at 2 k-points) to 3.2 min (bands at 206 k-points) on 16 vCPUs (AMD EPYC), summing to 14 min.", "BoltzTraP2, band interpolation and Boltzmann transport (60 atoms, 12 bands, 346 irreducible k-points): 3 s on 4 vCPUs (AMD EPYC).", "Together these used 3.6 vCPU-hours."]}}